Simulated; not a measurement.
{"formula": "La5Ge2Sb2", "space_group": "Cmce", "property": "orbital make-up of the electronic states", "method": {"name": "r²SCAN+rVV10, with Löwdin's projections of the states", "program": "our DFT code", "known_error": "In our tests on 61 crystals, our DFT code and VASP agreed within 0.05 eV on a centre and 1 point on a share nine times in ten, but another choice of orbitals often changes a share by 10 to 60% of itself, and typically moves a centre by 0.1 eV, or by 0.3 for an early metal's d and 0.7 for a metal's p."}, "notes": ["Our DFT code projects the states on free atoms' orbitals, made orthogonal by Löwdin's method, and our own script averages over energy, so counts and shares are approximate.", "A shell's centre is the mean energy of the middle 80% of its filled states, over all its element's atoms, and its marks are the means around their 10% and 90% points. Its count includes its share of the bonds, so a formally empty shell has one too.", "Energies are from the Fermi level, and states are counted down to −12 eV, or −17 for La 5d, Ge 4s, Ge 4p, Sb 5s and Sb 5p. A shell may have gaps between its marks, so its centre is a mean and needn't be a level. Weight in a distant band can pull a mark far out, and the centre too.", "Densities of states are of both spins, and are converged to about 5%, except beside narrow peaks and in dips. Those at the Fermi level are averaged over about 0.1 eV, so beside a steep edge they take in its tail.", "The rest of the states lies in shells that aren't named, such as most elements' outer s, or in no orbital, as between the atoms. Most metals' empty p shells aren't projected on, so their neighbours' counts and shares take in part of that weight.", "The d shell of La is wide enough to take in part of the neighbours' states, so its weight in the filled states and at the Fermi level can be too high.", "The f shell of La is empty in the free atom, so its count is mixed in from other states, and its weight in the filled states and at the Fermi level depends much on the projection.", "These states are calculated without spin–orbit coupling, which would split Sb 5p."], "caution": "The crystal's structure or ground state is in some doubt; see the notes after the results.", "structure": {"cell": {"a": 15.973, "b": 8.349, "c": 8.399}, "sites": [["La", "4a", 0, 0, 0], ["La", "16g", 0.1301, 0.1684, 0.3342], ["Ge", "8f", 0, 0.1361, 0.6356], ["Sb", "8d", 0.2044, 0, 0]], "relaxed_in": "r²SCAN+rVV10", "starting_structure": "a calculated one from the Alexandria database"}, "values": {"filled_shells": {"La 5d": {"electrons_per_atom": 2.0, "centre_eV": null, "lower_mark_eV": null, "upper_mark_eV": -0.3}, "La 4f": {"electrons_per_atom": 0.1, "centre_eV": -1.56, "lower_mark_eV": -4.2, "upper_mark_eV": -0.3}, "Ge 4s": {"electrons_per_atom": 1.4, "centre_eV": -7.87, "lower_mark_eV": -8.4, "upper_mark_eV": -6.9}, "Ge 4p": {"electrons_per_atom": 2.9, "centre_eV": -1.72, "lower_mark_eV": -2.9, "upper_mark_eV": -0.9}, "Sb 5s": {"electrons_per_atom": 1.5, "centre_eV": -9.21, "lower_mark_eV": -9.5, "upper_mark_eV": -8.6}, "Sb 5p": {"electrons_per_atom": 3.7, "centre_eV": -2.44, "lower_mark_eV": -3.4, "upper_mark_eV": -1.4}}, "states_at_the_fermi_level_per_eV_per_atom": 0.74, "mean_states_per_eV_per_atom_in_ranges_from_the_fermi_level": {"−1.5 to 0 eV": 0.58, "−0.3 to 0 eV": 0.44, "0 to 0.3 eV": 0.87, "0 to 1.5 eV": 0.99}, "shares_at_the_fermi_level_percent": {"La 5d": 84, "La 4f": 6, "Ge 4p": 3, "Sb 5p": 3, "the rest": 4}, "states_at_the_fermi_level_per_eV_per_atom_of_its_element": {"La 5d": 1.12, "La 4f": 0.075, "Ge 4s": 0.005, "Ge 4p": 0.1, "Sb 5s": 0.009, "Sb 5p": 0.085}}, "ground_state": {"method": "r²SCAN+rVV10", "program": "our DFT code", "energy_above_hull_meV_per_atom": 27, "magnetic_order": "ferromagnetic"}, "notes_on_the_results": {"notes": ["Part of La 5d lies far down, among the s bands, which pull its lower mark down to −6.6 eV, and can pull its centre too, which comes out at −2.10 eV, so neither is given as a value.", "Within 1.5 eV of the Fermi level the density of states, per eV and atom and averaged over about 0.1 eV, is highest (1.86) at the upper end of that range. Within 1.5 eV of the Fermi level it is lowest (0.052) at −0.80 eV.", "The remaining notes are on the crystal's structure and ground state.", "DFT often gives a metal weak moments that the real one lacks, so this one's may not be real."]}, "run_times": {"this_property": ["Our DFT code, r²SCAN+rVV10 single point with density of states (18 atoms, 5×5×5 k-mesh, 648-point k-mesh for the density of states, spin-polarised): 3.5 min on 16 vCPUs (AMD EPYC)."]}}